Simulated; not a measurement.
{"formula": "Ti", "space_group": "P6_3/mmc", "property": "dilute substitutional solute", "of": {"solute": "Cu"}, "method": {"name": "r²SCAN supercell, relaxed in a fixed cell and corrected for its strain", "program": "dft", "known_error": "In pure non-magnetic metals, plain r²SCAN missed 22 measured heats of solution by 0.13 eV on average and up to 0.5, 32 changes of volume by 0.6 Å³ and up to 3.8, with transition metals' the worst, and 18 bindings with a vacancy by 0.07 eV and up to 0.2, and all three heats at saturation were 0.3 to 0.7 eV too high."}, "notes": ["Those differ slightly, which adds to the error of any difference between the runs, and can by itself fail a check.", "One atom of Cu took the place of one of Ti in a supercell of 48 atoms that repeats every 9.3 Å, and the atoms were relaxed in the fixed cell.", "No site between the atoms was calculated. Each relaxation kept its starting symmetry, so a lower form with less would have been missed. Zero-point motion and the entropy of vibrations are left out.", "The remaining notes are on the crystal's structure and ground state.", "A real form can lie above another if it is made at high pressure or temperature. DFT can also misrank two forms, as r²SCAN puts rutile above anatase, and hcp Co above bcc."], "caution": "Some of these results are doubtful; see the notes after them.", "values": {"replaces": "Ti", "heat_of_solution_from_its_element_eV": 0.18, "heat_of_solution_at_saturation_eV": 0.53, "change_of_volume_Å3_per_solute_atom": -6.5, "strongest_binding_with_a_neighbouring_vacancy_eV": 0.22}, "structure": {"cell": {"a": 2.936, "c": 4.638}, "sites": [["Ti", "2c", "1/3", "2/3", 0.25]], "relaxed_in": "r²SCAN", "starting_structure": "a measured one from the Crystallography Open Database"}, "ground_state": {"method": "r²SCAN", "program": "dft", "energy_above_hull_meV_per_atom": 22, "magnetic_order": "none"}, "notes_on_the_results": {"notes": ["Its heat of solution is 0.18 eV, counted from fcc Cu (space group Fm-3m). At saturation the heat is 0.53 eV, with a chemical potential, counted from the element at 0 K, of −0.35 eV for Cu, in equilibrium with solid Ti₂Cu from the Materials Project. The higher that is, the less dissolves.", "Relaxing moves the nearest atoms: 12 Ti by 0.04 Å inwards on average. By the cell's stress and the host's bulk modulus, each atom of Cu would shrink the crystal by 6.5 Å³, or 38% of a mean atom's volume. For the fixed cell's strain, 0.01 eV has been taken off its energy there. The Cu has next to no moment.", "Its binding energy with a vacancy of Ti at 2.87 Å is 0.22 eV, so they attract. There the Cu moves 0.07 Å away from the empty site. With other neighbours it is 0.02 eV for Ti at 2.94 Å. Each is counted from the solute and the vacancy in cells of their own, with every cell corrected for its strain.", "With the vacancy, the cell has a net moment of 1.1 μB, which the real crystal may lack, and the binding energy is that of this magnetic state.", "The remaining notes are on the crystal's structure and ground state.", "The crystal lies 22 meV per atom above another structure of this formula, one from the Materials Project in space group P6/mmm."]}, "run_times": {"this_property": ["Choice of a supercell: 3 s on 16 vCPUs (AMD EPYC).", "r²SCAN single point, 3 runs (2 atoms, 6,048 k-points): 6 to 9 s each on 4 vCPUs (AMD EPYC), summing to 24 s.", "r²SCAN single point, 7 runs: from 72 s (48 atoms, 3×3×3 k-mesh, spin-polarised) to 7.5 min (47 atoms, 252 k-points, spin-polarised) on 16 vCPUs, summing to 26 min.", "r²SCAN single point, 2 runs (47 atoms, 252 k-points, spin-polarised): 7.2 to 10 min each on 32 vCPUs (AMD EPYC).", "r²SCAN relaxation in a fixed cell, 11 runs (3×3×3 k-mesh): from 42 s (48 atoms, 4 steps) to 4.5 min (47 atoms, spin-polarised, 5 steps) on 16 vCPUs (AMD EPYC), summing to 18 min.", "r²SCAN single point (47 atoms, 3×3×3 k-mesh, spin-polarised): 9.7 min on 16 vCPUs (AMD EPYC).", "Together these used 24 vCPU-hours.", "Its runs, timed or not, include those on the perfect crystal, but not any shared ones behind its elements' energies and its competing phases."]}}